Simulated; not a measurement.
{"formula": "CsTl6Bi2", "space_group": "P4/mmm", "property": "plasma frequency and Fermi velocity", "method": {"name": "r²SCAN+rVV10", "program": "The DFT code and BoltzTraP2 26.3.1", "known_error": "In our tests on 28 metals, its plasma frequencies missed the measured ones by 13% in the median and were mostly too high, most of all in the magnets Fe and FeSn, at 1.7 and 2.6 times the measured."}, "notes": ["BoltzTraP2 interpolated the bands from 455 irreducible k-points. The sums over the Fermi surface are at 300 K, without spin–orbit coupling. The plasma frequency is Drude's, unscreened. All electrons are taken to have one mean free path λ, which isn't calculated. Correlations that make electrons heavier are left out."], "caution": "The crystal's structure or ground state is in some doubt; see the notes after the results.", "values": {"plasma_frequency_eV": 3.85, "rms_fermi_velocity_1e5_m_per_s": 5.97, "resistivity_times_mean_free_path_1e-16_ohm_m2": 22.0}, "structure": {"cell": {"a": 5.302, "c": 11.042}, "sites": [["Cs", "1a", 0, 0, 0], ["Tl", "1b", 0, 0, 0.5], ["Tl", "1d", 0.5, 0.5, 0.5], ["Tl", "4i", 0, 0.5, 0.3114], ["Bi", "2h", 0.5, 0.5, 0.1404]], "relaxed_in": "r²SCAN+rVV10", "starting_structure": "a calculated one from the Alexandria database"}, "ground_state": {"method": "r²SCAN+rVV10", "program": "dft", "energy_above_hull_meV_per_atom": 35, "magnetic_order": "none"}, "notes_on_the_results": {"notes": ["On their own k-mesh, these sums have 0.55 states per eV and atom at the Fermi level.", "The resistivity times λ is 21.9 × 10⁻¹⁶ Ω m² in the ab plane and 22.2 along c, with a harmonic mean of 22.0.", "The remaining notes are on the crystal's structure and ground state.", "Spin–orbit coupling takes the ground state's density of states at the Fermi level from 0.53 to 0.36 per eV per atom. So large a change may come from a sharp peak, and is then unreliable."]}, "run_times": {"this_property": ["r²SCAN+rVV10 single point with band energies, 7 runs (9 atoms, 144 k-points): from 4 s (bands at 40 k-points) to 45 s (bands at 320 k-points) on 16 vCPUs, summing to 2.2 min.", "BoltzTraP2, band interpolation and Boltzmann transport, 4 runs (9 atoms): from 4 s (4 bands, 40 irreducible k-points) to 7 s (5 bands, 455 irreducible k-points) on 4 vCPUs (AMD EPYC), summing to 22 s.", "Together these used 37 vCPU-minutes."]}}